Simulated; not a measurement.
{"formula": "W5Si3", "space_group": "I4/mcm", "property": "electric field gradients and quadrupole couplings", "method": {"name": "r²SCAN", "program": "dft", "known_error": "In our tests on 74 crystals, 83 quadrupole couplings of various elements lay typically 10% from the measured ones, and within 25% four times in five, though small ones can be far off."}, "notes": ["The gradients are for atoms at rest. Vzz is the tensor's principal value of largest size. A site's number counts its element's sites in the structure's order.", "Spin–orbit coupling is left out, which can move the gradients at and beside W. In our tests it moved some heavy elements' by next to nothing, and Bi's in Bi₂Se₃ by over half.", "We haven't compared a gradient at W1 and W2 with measurement, so the known error doesn't cover it."], "caution": "Some of these results are doubtful; see the notes after them.", "structure": {"cell": {"a": 9.621, "c": 4.937}, "sites": [["W", "4b", 0, 0.5, 0.25], ["W", "16k", 0.0755, 0.2236, 0], ["Si", "4a", 0, 0, 0.25], ["Si", "8h", 0.1678, 0.6678, 0]], "relaxed_in": "r²SCAN", "starting_structure": "a calculated one from the Materials Project"}, "values": {"sites": {"W1": {"Vzz_1e21_V_per_m2": -12.6, "asymmetry": 0.0}, "W2": {"Vzz_1e21_V_per_m2": -13.7, "asymmetry": 0.77}, "Si1": {"Vzz_1e21_V_per_m2": 3.48, "asymmetry": 0.0, "Vzz_axis": "along c (towards a neighbouring Si)"}, "Si2": {"Vzz_1e21_V_per_m2": 4.65, "asymmetry": 0.35, "Vzz_axis": "along c"}}}, "ground_state": {"method": "r²SCAN", "program": "dft", "energy_above_hull_meV_per_atom": 20, "magnetic_order": "none"}, "notes_on_the_results": {"notes": ["By Löwdin's projections, Si1's p orbital along the axis of Vzz holds 0.86 electrons, and the two across it 1.06 each on average; Si2's p orbital along the axis of Vzz holds 0.92 electrons, and the two across it 1.03 each on average. These counts move charge from anions to cations, so they compare only between sites with like neighbours, and to about 0.03 electron. They can explain a change of tens of percent in a gradient, but no smaller one.", "At W1 and W2, a coarser mesh of k-points may change the gradient by up to a quarter, or by 0.04 × 10²¹ V/m² where it is small."]}, "run_times": {"this_property": ["r²SCAN single point with electric field gradients (16 atoms, 1,029 k-points): 7 s on 16 vCPUs (AMD EPYC).", "r²SCAN single point with electric field gradients (16 atoms, 375 k-points): 14 s on 4 vCPUs (Intel Xeon).", "r²SCAN single point (16 atoms, 375 k-points): 24 s on 4 vCPUs (AMD EPYC).", "Together these used 4.4 vCPU-minutes."]}}